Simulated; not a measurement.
{"formula": "Sr4AlNbO8", "space_group": "P2_1/c", "property": "point defect", "of": {"defect": "N on O's site", "site": ["O", "4e", 0.049, 0.7099, 0.8747]}, "method": {"name": "r²SCAN supercell at one k-point, searched from several starting structures in PBEsol, relaxed in VASP, given its energies by single points in our DFT code, corrected for its size, and set against HSE06's band edges", "program": "VASP 6.6.1 for the supercells' structures, with our DFT code for their energies, our DFT code for the band edges and the permittivity, our DFT code for the search for higher spins, and pydefect 0.10.1 for the correction", "known_error": "Twenty-four acceptors' levels were 0.26 eV from measured ones on average, and mostly too deep; formation energies were 0.5 eV off for Schottky and Frenkel pairs, nearly all in halides, and a like calculation of neutral oxygen vacancies was 0.8 eV off. All those tests but the oxygen vacancies' had VASP's energies for the supercells, and not our DFT code's. For those energies the cells weren't relaxed again in our DFT code, which would usually change the energies only slightly. A capture's relaxation and emission peak are more sensitive to that."}, "notes": ["The remaining notes are on the crystal's structure and ground state.", "In a wide-gap oxide of Ti, V, Nb, Ta, Mo or W, the gap in r²SCAN is typically 0 to 15% below the measured edge of absorption, by our tests."], "caution": "Some of these results are doubtful; see the notes after them.", "values": {"host_band_gap_eV": 4.61, "stable_charges": null, "transition_levels": [{"charges": "+3/+2", "above_valence_band_eV": null, "below_conduction_band_eV": null}, {"charges": "+2/+1", "above_valence_band_eV": null, "below_conduction_band_eV": null}, {"charges": "+1/0", "above_valence_band_eV": null, "below_conduction_band_eV": null}, {"charges": "0/-1", "above_valence_band_eV": null, "below_conduction_band_eV": null}], "formation_energy_with_fermi_level_at_valence_band_top_eV": {"+3": null, "+2": null, "+1": null, "0": 2.1, "-1": 3.9}, "formation_energy_with_fermi_level_in_mid_gap_eV": 1.59, "growth_for_these_energies": {"favours_the_defect": "most", "chemical_potentials_from_elements_at_0_K_eV": {"N": -1.03, "O": -4.24}, "in_equilibrium_with": ["N₂ gas at 1000 K and 1 bar", "solid SrO from the Materials Project", "solid Sr₂AlNbO₆ from the Materials Project", "solid Sr₁₀Al₆O₁₉ from the Materials Project", "solid Sr₂NbO₃N from OQMD"]}, "unpaired_electrons": {"+3": null, "+2": null, "+1": null, "0": 1, "-1": 0}, "capture_of_a_carrier": {"charge_before": 0, "captures": "electron", "zero_phonon_line_eV": 2.81, "relaxation_energy_eV": 1.45, "mean_phonon_energy_meV": 55, "huang_rhys_factor": 26.1, "classical_barrier_to_nonradiative_capture_eV": 0.32, "emission_peak_if_radiative_eV": 1.36, "emission_width_at_300_K_eV": 0.75}}, "structure": {"cell": {"a": 7.175, "b": 5.821, "c": 19.715, "beta": 97.55}, "sites": [["Sr", "4e", 0.0019, 0.2499, 0.3651], ["Sr", "4e", 0.2115, 0.2205, 0.5463], ["Sr", "4e", 0.3611, 0.7162, 0.7906], ["Sr", "4e", 0.4738, 0.7516, 0.0966], ["Al", "4e", 0.2321, 0.7163, 0.4428], ["Nb", "4e", 0.1609, 0.2406, 0.7111], ["O", "4e", 0.0026, 0.5108, 0.7442], ["O", "4e", 0.049, 0.7099, 0.8747], ["O", "4e", 0.1604, 0.699, 0.0219], ["O", "4e", 0.2526, 0.0844, 0.9431], ["O", "4e", 0.2885, 0.0333, 0.1617], ["O", "4e", 0.2964, 0.5097, 0.1786], ["O", "4e", 0.3212, 0.2239, 0.2948], ["O", "4e", 0.439, 0.6589, 0.9216]], "relaxed_in": "r²SCAN", "starting_structure": "a calculated one from the Materials Project"}, "ground_state": {"method": "r²SCAN", "program": "our DFT code", "energy_above_hull_meV_per_atom": 5, "magnetic_order": "none"}, "notes_on_the_results": {"notes": ["Charges from +3 to −1 were calculated, in a supercell of 112 atoms whose images lie 9.2 Å apart. There, at one mean-value k-point, away from Γ, VASP relaxed 19 defect structures with PBEsol, and then, with r²SCAN, the best at each charge that the defect held. A relaxation stops, often at its first step in the second functional, once it is predicted to gain under 4 meV more in the first or 8 meV in the second, and that gain is counted. One that runs out of steps may have up to 50 meV left. The size correction (after Kumagai and Oba) uses a static permittivity of 16 to 43 by axis. Of three sites it is on the one that is lowest at a charge of −1, by 0.98 and 1.33 eV in PBEsol. Its other charges were started only there, and on another site its levels may differ. Of the eight sites that O has, only three were calculated.", "Aligned by the mean electrostatic potential, HSE06's valence-band top lies 0.76 eV below r²SCAN's, and its conduction-band bottom 0.30 eV above r²SCAN's, whose gap is 3.54 eV with the supercell's settings. Unless it is said below, a deep level stays put while those edges move, so its depth changes by that edge's shift.", "The formation energies and levels are from single points in our DFT code with r²SCAN, at the same k-point, on the structures that VASP relaxed: the perfect cell's and the defect's at charges of +3, +2, +1, 0 and −1. The elements' energies are our DFT code's too, as the chemical potentials are. The structures, the spins, the orbitals that decide which states count and the relaxation that follows a capture are VASP's. So are r²SCAN's own gap and band edges above, and the energy by which the perfect crystal traps a carrier, which therefore compares only roughly with the energies here.", "At a charge of −1, it has 1 Al at 1.86 Å, 1 Nb at 1.96 Å and 1 Sr at 2.64 Å, where O had 1 Al at 1.80 Å, 1 Nb at 2.12 Å and 1 Sr at 2.59 Å. At a charge of 0, with one unpaired electron and 66% of the atoms' spin on one N, it has 1 Al at 1.88 Å, 1 Nb at 2.12 Å and 1 Sr at 2.69 Å, where O had 1 Al at 1.80 Å, 1 Nb at 2.12 Å and 1 Sr at 2.59 Å. At a charge of +1, it has 1 O at 1.56 Å, 1 Al at 1.92 Å, 1 Nb at 2.05 Å and 1 Sr at 2.62 Å, where O had 1 Al at 1.80 Å, 1 Nb at 2.12 Å and 1 Sr at 2.59 Å, and lies 0.5 Å off the site, and one O atom has moved 1.0 Å towards the defect's site. At a charge of +2, with one unpaired electron and 60% of the atoms' spin on one N, it has 1 O at 1.39 Å, 1 Al at 1.94 Å and 1 Nb at 2.25 Å, where O had 1 Al at 1.80 Å, 1 Nb at 2.12 Å and 1 Sr at 2.59 Å (of which 1 Sr is now 2.95 Å away), and one O atom has moved 1.5 Å towards the defect's site. At a charge of +3, with two unpaired electrons and 80% of the atoms' spin on one N and one O, it has 1 O at 1.28 Å and 1 Sr at 2.69 Å, where O had 1 Al at 1.80 Å, 1 Nb at 2.12 Å and 1 Sr at 2.59 Å (of which 1 Al is now 2.03 Å away and 1 Nb is now 2.52 Å away), and lies 0.3 Å off the site, and one O atom has moved 1.8 Å towards the defect's site.", "These energies put the crystal 5 meV per atom above its competing phases of other formulas, which is within the functional's error, so it is taken as level with them, which narrows the chemical potentials' range or fixes them.", "Where a closed shell's last filled and first empty orbitals lay close in energy and were at least partly localised, our DFT code relaxed it in r²SCAN both without spin and as a triplet. For the charge of +3, where they lay 0.20 eV apart, the triplet was then relaxed in VASP too, and there it lies 0.22 eV lower than the closed shell, and so takes its place. No state with opposed spins and no net moment was sought.", "At a charge of 0 the defect can capture an electron from the conduction-band bottom, which frees 2.81 eV. The atoms then move, by 4.6 amu^½ Å in mass-weighted distance, and give 1.45 eV to phonons, so the emission peaks at 1.36 eV. Of that relaxation, 0.31 eV is the correction for the cell's size, mostly for the ions' polarisation beyond it. The motion and its forces are only those within the cell. By the forces that set off that motion, the phonons' mean energy is 55 meV, and so the Huang–Rhys factor is 26. That makes the band 0.67 eV wide at half its height in the cold, and 0.75 eV at 300 K. The two states' parabolas cross 0.32 eV up, which is the classical barrier to capture without light. Any error in HSE06's gap passes into these energies. Stiff modes rule the phonons' mean energy, so the Huang–Rhys factor is a lower bound. The electron is taken from its band's edge, though by this method it first traps itself in this crystal, by 0.65 eV, which would lower the zero-phonon line by as much. In our tests in GaN, this method's emission peaks were 0.15 to 0.9 eV too low.", "This method gives each carrier all of its band edge's move from r²SCAN to HSE06, or none of it, though a carrier may really take a part. Carriers that several atoms near the defect share are given none, which may leave the calculated state too low at a charge of +3. So the energy at a charge of +3 turns on that, and isn't settled. That leaves the list of stable charges and the level (+3/+2) unsettled.", "N₂ and O₂ are taken as no richer than at 1000 K and 1 bar, and all else is at 0 K. With the Fermi level near enough to the valence-band top, or less than 0.71 eV below the conduction-band bottom, its energy may be below zero, and if so it would form until it had pushed the Fermi level back.", "By this method, the last hole at a charge of +3 is bound hardly more deeply, if at all, than one that traps itself in the perfect crystal, which gains 0.84 eV with its self-interaction avoided. So it may belong or pass to the host, and that charge may not be stable. The charges +1 and 0 came out stable by no more than this method's error, so they may not all be stable. Each charge's spin was chosen at a k-point that splits degenerate levels, and in PBEsol unless another came close there or a triplet was run as above, so a higher one may be the true one. Only the nearest neighbours are listed, so longer bonds may be left out. In such a compound of Nb, HSE06's gap may be too wide as well as too narrow, and the levels' depths err with it. The edges' error also passes into the formation energies of charged states, and of those with a shallow or localised carrier.", "At one or more charges, the potentials at the distant atoms, on which the correction for the supercell's size is aligned, disagree among themselves. So that correction is unusually uncertain there, and the values that it's likeliest to spoil aren't given.", "With two or more holes, this defect may have a lower structure than the search found, since the atoms around it can then bond or move in more ways than were tried. So the values that this is likeliest to change aren't given, and the others are for the structures that were found."]}, "run_times": {"this_property": ["Our DFT code, r²SCAN single point (56 atoms, 12 k-points): 9 s on 16 vCPUs (AMD EPYC).", "Our DFT code, HSE06 single point with band energies (56 atoms, 8 k-points, bands at 1 k-point): 3.5 min on 32 vCPUs (Intel Xeon).", "Our DFT code, r²SCAN single point with band energies (56 atoms, 24 k-points, bands at 4 k-points): 17 s on 16 vCPUs (AMD EPYC).", "Our DFT code, r²SCAN DFPT Γ-point phonons, permittivity and Born charges with their ground state (56 atoms, 12 k-points, further k-points of its own for the field's response): 4.1 min on 16 vCPUs (AMD EPYC).", "pydefect, finite-size charge corrections, 24 runs: 2 to 4 s each on 4 vCPUs, summing to 64 s.", "Our DFT code, r²SCAN relaxation of a supercell's atoms, to compare its spins, 2 runs (112 atoms, 1 k-point): 3.2 min (5 steps) and 9.6 min (spin-polarised, 7 steps) on 4 vCPUs (Intel Xeon).", "Our DFT code, r²SCAN single point, 6 runs (112 atoms, 1 k-point): from 19 s to 5.4 min (spin-polarised) on 4 vCPUs (Intel Xeon), summing to 16 min.", "Its runs, timed or not, include those on the perfect crystal, and any on an element, but not those behind its hull of competing phases."]}}